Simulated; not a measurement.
{"formula": "LaYCo2", "space_group": "Amm2", "property": "relaxed structure and formation energy", "method": {"name": "r²SCAN", "program": "dft", "known_error": "On magnetic metals in our tests, it missed measured formation enthalpies by 0.08 eV per atom and volumes by 2% on average. Its competing phases and elements may have used any of our builds. Put on one zero, their energies agreed within 0.13 meV per atom in nine of ten, but about one magnetic run in fifty ended in another state."}, "notes": ["A learned potential took the relaxation's first steps, and DFT finished it. No distortion of lower symmetry was looked for, except any that an order of spins or orbitals brings, so the crystal may be unstable against one.", "The hull is built from a list of measured and predicted phases of these elements, in the same method. Most of those were relaxed by a learned potential and then loosely by DFT, which in a few left the potential's cell as it was.", "In our tests the cohesive energies of 22 transition metals missed by 0.4 eV per atom on average, and a compound carries its elements' errors in proportion.", "The states at the Fermi level are averaged over about 0.1 eV.", "A label such as Co1 counts that element's sites, in the structure's order.", "The formation energy is relative to double hcp La, hcp Y (ferromagnetic in r²SCAN, unlike the real metal; the moments lower that metal by about 40 meV per Y atom) and ferromagnetic fcc Co (lower in r²SCAN than its usual form).", "Our list of phases has no other structure of this formula, so none was compared.", "r²SCAN puts the magnetic metals Cr, Fe and Co too low in energy beside many of their compounds, so one that has been made can seem unstable, most of all where that element is among its competing phases. In our tests, the formation energies of CoSb, Co₂P, Zr₂Co, HfCo₂, FeGe, FeSi and Cr₃Si lay about 0.1 to 0.2 eV per atom above measured ones, but those of Pt's alloys with Cr or Fe (CrPt₃, FePt, FePt₃ and Fe₃Pt) lay about as far below.", "r²SCAN can give a metal moments that are too large, or that the real one lacks, and can choose the wrong order."], "caution": "Some of these results are doubtful; see the notes after them.", "structure": {"cell": {"a": 3.932, "b": 4.132, "c": 11.305}, "sites": [["La", "2a", 0, 0, 0], ["Y", "2b", 0.5, 0, 0.2769], ["Co", "2a", 0, 0, 0.7012], ["Co", "2b", 0.5, 0, 0.604]], "relaxed_in": "r²SCAN", "before_relaxation": {"source": "a calculated one from the Alexandria database", "space_group": "Amm2", "cell": {"a": 3.936, "b": 4.058, "c": 10.665}, "sites": [["La", "2a", 0, 0, 0], ["Y", "2b", 0.5, 0, 0.2851], ["Co", "2a", 0, 0, 0.7098], ["Co", "2b", 0.5, 0, 0.5932]]}}, "values": {"formation_energy_eV_per_atom": -0.016, "energy_above_hull_meV_per_atom": 90, "cohesive_energy_eV_per_atom": 4.39, "band_gap_eV": 0.0, "states_at_fermi_level_per_eV_per_atom": 0.28, "unenhanced_sommerfeld_coefficient_mJ_per_K2_per_mol_of_atoms": 0.67, "density_g_per_cm3": 6.25, "volume_Å3_per_atom": 22.96, "magnetic_order": "antiferromagnetic", "kind_of_order_is_decided_in_this_method": true, "net_moment_μB_per_formula_unit": 0.0, "dimensions_of_bonding": 3, "is_polar": true, "nearest_neighbours_Å": {"Co–Co": 2.25, "Y–Co": 2.84, "La–Co": 3.07}, "neighbours": {"La": "7 Co (2 at 3.07, 4 at 3.08 and 1 at 3.38 Å), 6 Y (2 at 3.70 and 4 at 3.81 Å) and 2 La at 3.93 Å", "Y": "7 Co (2 at 2.84, 4 at 2.98 and 1 at 3.70 Å) and 6 La (2 at 3.70 and 4 at 3.81 Å)", "Co1": "2 Co at 2.25 Å (122° apart), 4 Y at 2.98 Å and 3 La (2 at 3.07 and 1 at 3.38 Å)", "Co2": "2 Co at 2.25 Å (122° apart), 3 Y (2 at 2.84 and 1 at 3.70 Å) and 4 La at 3.08 Å"}, "shortest_distances_of_other_pairs_Å": {"Y–Y": 3.93}, "lowest_mixture_of_other_formulas": [{"formula": "Y3Co8", "space_group": "Im-3m", "share_of_atoms": 0.412, "formation_energy_eV_per_atom": -0.14, "structure_is_by_analogy": true}, {"formula": "La4Co", "space_group": "I4_1/amd", "share_of_atoms": 0.312, "formation_energy_eV_per_atom": -0.05, "structure_is_from": "Alexandria"}, {"formula": "YCo", "space_group": "R-3m", "share_of_atoms": 0.275, "formation_energy_eV_per_atom": -0.116, "structure_is_from": "the Materials Project"}], "energy_above_that_mixture_meV_per_atom": 90}, "notes_on_the_results": {"notes": ["In its magnetic order, a distortion strains the crystal by up to 0.6% and shifts atoms by up to 0.03 Å, which is averaged out in the structure that is given.", "It has no gap, as the valence and conduction bands overlap, by at least 0.23 eV."]}, "run_times": {"relaxation_and_ground_state": ["The learned potential PET-OMat, first guess at the structure, which DFT may not use (4 atoms): 11 s on 4 vCPUs (AMD EPYC).", "r²SCAN single point, 9 runs: from 10 s (4 atoms, 480 k-points, light settings) to 41 s (8 atoms, 240 k-points, spin-polarised, light settings) on 4 vCPUs (AMD EPYC), summing to 3.3 min.", "r²SCAN single point, 8 runs (spin-polarised): from 10 s (8 atoms, 240 k-points, light settings) to 29 s (16 atoms, 144 k-points, light settings) on 16 vCPUs (AMD EPYC), summing to 2.6 min.", "r²SCAN relaxation, 4 runs (spin-polarised): from 16 s (4 atoms, 400 k-points, 5 steps) to 60 s (4 atoms, 2,304 k-points, 6 steps) on 16 vCPUs (AMD EPYC), summing to 2.0 min.", "r²SCAN single point (4 atoms, 480 k-points, spin-polarised, light settings): 81 s on 4 vCPUs (AMD EPYC).", "r²SCAN single point with band energies, 2 runs (8 atoms, 480 k-points, spin-polarised): 28 s (bands at 44 k-points) and 42 s (bands at 356 k-points) on 16 vCPUs (AMD EPYC).", "Together these used 1.9 vCPU-hours."]}}